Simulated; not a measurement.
{"material": "amorphous Si₉₁Mg₉ oxynitride with 41% N", "family": "silicate glasses and oxynitrides", "design": {"base": "Si", "second": "Mg", "second_percent": 9, "third": null, "third_percent": 0, "fourth": null, "fourth_percent": 0, "nitrogen": 41}, "nominal_atomic_percent": {"Mg": 3.48, "N": 25.14, "O": 36.18, "Si": 35.2}, "method": "One cell of this glass, which learned potentials quenched from the melt and DFT then relaxed. One cell's values scatter about the glass's. Springs kept the hot anions from pairing. So fast a quench leaves more disorder than a real glass has, and the composition may really crystallise or unmix. VASP then calculated the cells in r²SCAN+rVV10 at one k-point, without spin. A cell counts as relaxed if no force is over 0.15 eV/Å. A learned potential proposes how the ions follow a strain or a field, and directions in which it slides are pinned. That can leave one cell's modulus a fifth too high. The moduli are Voigt's averages, an upper bound. Neighbours are counted within 1.32 times the cation's usual distance to its three nearest anions, and their means are over the cations. The mean bond length averages each kind of bond's median. The formation energy is from the elements' crystals and molecules, whose runs had their own cutoff and k-meshes, with no correction. The electrons' responses are plain r²SCAN's. The spectrum is of independent electrons on a finer mesh, with the empty bands raised by HSE06's shift. Tauc's line is fitted where α is 30,000 to 200,000 per cm, and no gap is given where it ends well below the cells' lowest transitions. The index is at 633 nm, from ε∞ in a finite field, with that spectrum's dispersion.", "check_against_measurements": {"summary": "Against measurements on dense films and bulk glasses of oxides and oxynitrides, this method's mean error, and its root-mean-square error in a change, were: density 1% low and 5% (45 cases); Young's modulus 18% low and 21% (29 cases); index 1% high and 3% (34 cases); dielectric constant κ 3% low and 37% (76 cases); Tauc gap 13% low and 23% (31 cases, and 1 with no value). Over amorphous materials of all sorts, they were 1% high and 2% for 50 bond lengths, and 1% high and 13% for 53 coordination numbers. No formation energy or thermal conductivity was compared.", "properties": {"density": {"bar": "met", "least_change_taken_as_resolved": "12%"}, "Young's modulus": {"bar": "missed, with an error in a change of 21% (23% among films), against a bar of 11% and 64% for predicting no change", "least_change_taken_as_resolved": "26%"}, "refractive index": {"bar": "missed, with an error in a change of 4.1% among films, against a bar of 3.5% and 19% for predicting no change", "least_change_taken_as_resolved": "7%"}, "dielectric constant κ": {"bar": "missed, with an error in a change of 37% (45% among films), against a bar of 15% and 90% for predicting no change", "least_change_taken_as_resolved": "45%"}, "Tauc gap": {"bar": "missed, with an error in a change of 23%, against a bar of 9% and 39% for predicting no change", "least_change_taken_as_resolved": "26%"}, "mean bond length": {"bar": "missed, with an error in a change of 2.7% among films, against a bar of 2% and 22% for predicting no change", "least_change_taken_as_resolved": "4%"}, "mean coordination number": {"bar": "missed, with an error in a change of 13% (15% among films), against a bar of 10% and 69% for predicting no change", "least_change_taken_as_resolved": "17%"}}}, "atoms_in_the_cell": {"Mg": 4, "N": 26, "O": 37, "Si": 36}, "density_g_per_cm3": 2.884, "youngs_modulus_gpa": 161.466, "mean_coordination": 4.1, "mean_bond_length_angstrom": 1.744, "formation_energy_ev_per_atom": -2.092, "static_dielectric_constant": 7.382, "refractive_index": 1.78, "tauc_gap_ev": 4.793, "bulk_modulus_gpa": 106.686, "shear_modulus_gpa": 64.703, "electronic_dielectric_constant": 3.103, "hse06_gap_between_levels_at_gamma_ev": 4.37, "failures": [], "structure_from_the_learned_potential": {"cubic_cell_side_angstrom": 10.613, "positions_angstrom": {"Mg": [[8.157, 0.247, 5.363], [5.532, 6.96, 8.796], [3.792, 5.093, 5.375], [8.324, 9.028, 9.401]], "N": [[2.986, 10.294, 9.16], [3.186, 7.468, 9.367], [2.715, 3.739, 6.507], [1.335, 10.236, 3.679], [5.627, 2.77, 2.031], [1.478, 8.667, 7.245], [6.997, 10.457, 8.215], [3.62, 9.122, 5.037], [1.359, 1.477, 0.324], [2.944, 3.6, 1.519], [9.889, 0.757, 1.685], [9.123, 1.669, 7.457], [4.955, 2.7, 7.55], [9.98, 5.523, 3.807], [3.406, 6.662, 6.62], [3.275, 0.662, 6.548], [7.58, 4.305, 0.585], [8.398, 3.101, 2.996], [5.51, 8.169, 7.119], [9.458, 9.825, 6.697], [0.219, 3.636, 7.797], [1.314, 5.97, 8.241], [7.07, 2.626, 9.057], [9.5, 5.34, 9.55], [9.808, 10.483, 9.516], [5.012, 6.655, 4.582]], "O": [[7.72, 1.601, 0.944], [9.683, 7.646, 8.162], [0.91, 5.461, 5.813], [5.837, 10.377, 5.65], [9.57, 2.593, 10.123], [10.083, 3.097, 5.118], [5.648, 10.518, 1.384], [7.057, 1.835, 6.281], [6.045, 4.185, 5.557], [6.225, 5.092, 7.96], [6.761, 5.335, 2.924], [9.309, 0.468, 3.874], [7.732, 8.949, 1.013], [8.885, 6.637, 1.21], [5.761, 7.832, 2.171], [4.381, 0.386, 3.423], [10.066, 8.834, 2.31], [8.382, 4.12, 6.842], [0.97, 0.675, 7.634], [2.669, 2.303, 8.749], [2.062, 6.203, 1.267], [0.434, 3.313, 2.497], [4.895, 3.974, 10.11], [2.783, 8.738, 0.811], [0.556, 7.501, 10.265], [4.444, 5.654, 2.113], [9.985, 7.536, 5.504], [4.037, 1.585, 0.217], [7.269, 6.9, 9.804], [7.055, 0.837, 3.294], [4.685, 2.014, 5.009], [0.95, 4.037, 10.549], [2.284, 5.135, 3.666], [7.729, 6.251, 5.681], [5.278, 8.765, 10.293], [1.565, 7.484, 4.059], [8.179, 7.653, 3.529]], "Si": [[2.735, 1.214, 9.925], [3.65, 8.998, 10.027], [5.686, 2.659, 6.025], [8.476, 1.369, 2.518], [5.599, 1.038, 2.568], [8.912, 6.679, 4.624], [5.536, 6.456, 3.053], [9.868, 3.771, 3.596], [4.414, 3.048, 0.825], [10.341, 8.443, 6.82], [1.441, 4.636, 7.103], [2.221, 10.265, 7.519], [7.487, 1.445, 7.874], [5.707, 3.617, 8.74], [2.155, 8.976, 4.241], [4.434, 7.7, 5.769], [2.41, 7.221, 7.798], [4.246, 0.259, 5.094], [2.08, 7.377, 0.18], [7.114, 5.014, 6.499], [10.025, 0.297, 7.864], [7.927, 2.779, 10.503], [9.644, 3.102, 6.701], [2.928, 5.175, 2.155], [6.071, 9.009, 1.129], [6.058, 9.689, 7.103], [8.2, 5.818, 10.582], [7.04, 3.894, 2.22], [10.356, 0.899, 0.085], [10.484, 10.325, 2.938], [1.368, 3.03, 1.162], [1.0, 5.985, 4.322], [3.279, 2.343, 7.235], [10.565, 6.579, 9.047], [8.724, 8.012, 2.02], [10.417, 3.902, 9.431]]}}, "structure_relaxed_by_dft": {"cubic_cell_side_angstrom": 10.593, "positions_angstrom": {"Mg": [[8.053, 0.224, 5.297], [5.526, 6.956, 8.813], [3.786, 5.079, 5.366], [8.308, 9.004, 9.345]], "N": [[2.982, 10.271, 9.138], [3.17, 7.451, 9.356], [2.7, 3.725, 6.473], [1.359, 10.239, 3.668], [5.618, 2.767, 2.041], [1.468, 8.653, 7.238], [6.971, 10.44, 8.213], [3.622, 9.097, 5.028], [1.361, 1.468, 0.314], [2.94, 3.59, 1.524], [9.879, 0.758, 1.681], [9.102, 1.682, 7.464], [4.948, 2.706, 7.53], [9.953, 5.515, 3.796], [3.387, 6.643, 6.607], [3.276, 0.653, 6.529], [7.568, 4.297, 0.595], [8.378, 3.089, 3.007], [5.474, 8.145, 7.132], [9.411, 9.811, 6.673], [0.22, 3.628, 7.781], [1.302, 5.957, 8.227], [7.052, 2.629, 9.042], [9.478, 5.324, 9.53], [9.789, 10.456, 9.487], [5.005, 6.633, 4.583]], "O": [[7.707, 1.596, 0.952], [9.649, 7.636, 8.139], [0.901, 5.462, 5.802], [5.848, 10.329, 5.636], [9.551, 2.583, 10.111], [10.088, 3.081, 5.106], [5.641, 10.498, 1.377], [7.049, 1.826, 6.258], [6.037, 4.183, 5.537], [6.209, 5.093, 7.947], [6.766, 5.334, 2.928], [9.294, 0.453, 3.871], [7.728, 8.939, 1.021], [8.883, 6.627, 1.217], [5.745, 7.822, 2.173], [4.37, 0.372, 3.41], [10.074, 8.817, 2.305], [8.367, 4.119, 6.812], [0.96, 0.677, 7.598], [2.67, 2.296, 8.721], [2.052, 6.193, 1.275], [0.435, 3.31, 2.495], [4.886, 3.98, 10.099], [2.77, 8.726, 0.82], [0.541, 7.498, 10.242], [4.445, 5.635, 2.112], [9.976, 7.523, 5.482], [4.039, 1.582, 0.217], [7.261, 6.899, 9.799], [7.044, 0.817, 3.3], [4.688, 1.994, 4.994], [0.958, 4.028, 10.529], [2.278, 5.126, 3.667], [7.71, 6.263, 5.675], [5.269, 8.734, 10.277], [1.566, 7.475, 4.037], [8.161, 7.665, 3.525]], "Si": [[2.737, 1.212, 9.902], [3.642, 8.98, 10.014], [5.681, 2.656, 6.006], [8.469, 1.359, 2.521], [5.588, 1.036, 2.564], [8.892, 6.674, 4.611], [5.533, 6.444, 3.053], [9.849, 3.758, 3.595], [4.411, 3.047, 0.83], [10.311, 8.438, 6.799], [1.436, 4.627, 7.084], [2.211, 10.248, 7.501], [7.467, 1.443, 7.861], [5.694, 3.62, 8.726], [2.168, 8.962, 4.211], [4.425, 7.675, 5.763], [2.396, 7.206, 7.782], [4.248, 0.246, 5.081], [2.064, 7.364, 0.185], [7.098, 5.018, 6.485], [9.994, 0.3, 7.838], [7.905, 2.772, 10.487], [9.628, 3.092, 6.685], [2.925, 5.161, 2.156], [6.069, 8.991, 1.128], [6.039, 9.66, 7.108], [8.189, 5.803, 10.573], [7.032, 3.886, 2.226], [10.338, 0.886, 0.078], [10.48, 10.315, 2.933], [1.367, 3.016, 1.163], [0.989, 5.98, 4.311], [3.275, 2.338, 7.204], [10.532, 6.565, 9.026], [8.725, 8.007, 2.017], [10.403, 3.89, 9.413]]}}, "run_times": ["melt and quench on the learned potential PET-MAD-S 1.6 (with VASP's single points, to correct its pressure), 6 runs (96 to 103 atoms): 7,192 to 8,118 s each on 4 vCPUs (AMD EPYC).", "r²SCAN+rVV10 relaxation in VASP, 6 runs (96 to 103 atoms): 232 to 325 s each on 16 vCPUs (AMD EPYC, Intel Xeon).", "r²SCAN response to a field in VASP, 4 runs (96 to 103 atoms): 570 to 1,436 s each on 16 vCPUs (AMD EPYC, Intel Xeon).", "r²SCAN response to a field in VASP (again, by damped steps, as the Born charges had missed their sum rule) (103 atoms): 1,946 s on 16 vCPUs (AMD EPYC).", "r²SCAN+rVV10 force constants in VASP, 4 runs (96 to 103 atoms): 474 to 603 s each on 16 vCPUs (AMD EPYC).", "r²SCAN+rVV10 elastic constants in VASP, 6 runs (96 to 103 atoms): 573 to 889 s each on 16 vCPUs (AMD EPYC, Intel Xeon).", "HSE06 levels in VASP, 4 runs (96 to 103 atoms): 92 to 165 s each on 16 vCPUs (AMD EPYC, Intel Xeon).", "r²SCAN optical spectrum in VASP, 4 runs (96 to 103 atoms): 369 to 601 s each on 16 vCPUs (AMD EPYC, Intel Xeon)."]}